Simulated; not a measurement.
{"formula": "Ca2Co2CP2", "space_group": "C2/m", "property": "Bader charges", "method": {"name": "r²SCAN, with Bader's analysis of the density", "program": "our DFT code", "known_error": "In our tests on over 100 crystals, our DFT code's and VASP's mean charges of an element differed by 0.01 e in the median, and by about 0.3 e at most, in perchlorates, where our DFT code's match a calculation with all the electrons."}, "notes": ["A Bader charge is not an oxidation state: in a salt it's usually smaller, and in an alloy it also counts how the atoms share the space.", "Our own script averages the atoms' charges, and gives any maximum of the density on a bond between two like atoms of a non-metal or metalloid to those atoms.", "Electrons between the atoms, as in an electride, count as an atom's unless the density has a maximum there.", "The remaining notes are on the crystal's structure and ground state.", "r²SCAN puts the magnetic metals Cr, Fe and Co too low in energy beside many of their compounds, so one that has been made can seem unstable, most of all where that element is among its competing phases."], "caution": "The crystal's structure or ground state is in some doubt; see the notes after the results.", "values": {"mean_charges_e": {"Ca": 1.41, "Co": 0.18, "C": -1.12, "P": -1.03}, "mean_basin_volumes_Å3": {"Ca": 12.8, "Co": 12.1, "C": 13.7, "P": 22.6}}, "structure": {"cell": {"a": 10.578, "b": 3.764, "c": 6.678, "beta": 125.23}, "sites": [["Ca", "4i", 0.4396, 0, 0.6875], ["Co", "4i", 0.1857, 0, 0.0699], ["C", "2a", 0, 0, 0], ["P", "4i", 0.187, 0, 0.7381]], "relaxed_in": "r²SCAN", "starting_structure": "a calculated one from the Alexandria database"}, "ground_state": {"method": "r²SCAN", "program": "our DFT code", "energy_above_hull_meV_per_atom": 112, "magnetic_order": "antiferromagnetic"}, "notes_on_the_results": {"notes": ["The remaining notes are on the crystal's structure and ground state.", "DFT often gives a metal weak moments that the real one lacks, so this one's may not be real."]}, "run_times": {"this_property": ["Our DFT code, r²SCAN single point with Bader charges (14 atoms, 576 k-points, spin-polarised): 37 s on 16 vCPUs (AMD EPYC)."]}}